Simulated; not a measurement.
{"formula": "Cu3Ni(OH)6Cl2", "space_group": "R-3m", "property": "band gap and magnetic moments under pressure", "method": {"name": "r²SCAN+U (U = 2.4 eV on Ni), from cells of slightly less and more volume with the shape and atoms relaxed, at 0 K", "program": "dft", "known_error": "In our tests of r²SCAN on nine mostly stiff crystals without moments, the gap's dE/d ln V was on average 1.0 eV from the measured one and its dE/dP 7 meV per GPa, though a soft crystal's error per GPa can be many times that, and those tests say nothing of a magnet's slopes."}, "notes": ["The remaining notes are on the crystal's structure and ground state.", "r²SCAN+U can choose the wrong magnetic order, or give one to a crystal that really has none."], "caution": "Some of these results are doubtful; see the notes after them.", "structure": {"cell": {"a": 6.879, "c": 13.688}, "sites": [["Cu", "9d", 0.5, 0, 0.5], ["Ni", "3a", 0, 0, 0], ["O", "18h", 0.1254, 0.8746, 0.1057], ["H", "18h", 0.1332, 0.8668, 0.5905], ["Cl", "6c", 0, 0, 0.3121]], "relaxed_in": "r²SCAN+U (U = 2.4 eV on Ni)", "starting_structure": "a calculated one from the Materials Project"}, "values": {"gap_slope_with_pressure_meV_per_GPa": 8.8, "gap_slope_with_log_volume_eV": -0.67, "least_direct_gap_slope_with_log_volume_eV": -0.67, "log_moment_slope_with_log_volume": 0.0, "hydrostatic_bulk_modulus_GPa": 76.3}, "ground_state": {"method": "r²SCAN+U", "program": "dft", "energy_above_hull_meV_per_atom": 0, "band_gap_eV": 1.4, "magnetic_order": "antiferromagnetic", "kind_of_order_is_decided_in_this_method": false}, "notes_on_the_results": {"notes": ["With 2% less and more volume (steps of 0.02 in ln V), and the shape and atoms relaxed, in the same magnetic order, the pressure changes by +1.59 and −1.46 GPa, which is a bulk modulus of 76.3 GPa. Each 1% of volume changes a by 0.36% and c by 0.27%.", "The r²SCAN+U gap changes by +13 meV when squeezed and by −14 meV when stretched, so dE/d ln V is −0.67 eV and dE/dP is 8.8 meV per GPa.", "The gap stays direct, so the least direct gap has nearly the same slope.", "The integral of the spin density's size, which is 0.26 μB per atom, changes by −0.01% when squeezed and by +0.01% when stretched, so d ln m/d ln V is 0.00.", "A slope of under 1 eV in the volume is within the method's error, so even its sign is unsure.", "The remaining notes are on the crystal's structure and ground state.", "The magnetic order is undecided, since the lowest states are too close to rank with confidence.", "A non-collinear magnetic order, of which none was calculated, is likely to be lower.", "In its magnetic order, a distortion shifts atoms by up to 0.02 Å, which is averaged out in the structure that is given.", "The crystal has moments on Cu, which has no U, and in our tests on such compounds the gap in r²SCAN+U was typically a third of HSE06's."]}, "run_times": {"this_property": ["r²SCAN+U relaxation in a fixed cell, 7 runs (36 atoms, 96 k-points, spin-polarised): from 44 s (1 step) to 1.9 min (5 steps) on 16 vCPUs (AMD EPYC), summing to 9.3 min.", "r²SCAN+U single point with band energies, 3 runs (36 atoms, 96 k-points, bands at 49 k-points, spin-polarised): 70 to 75 s each on 16 vCPUs (AMD EPYC), summing to 3.6 min.", "Together these used 3.4 vCPU-hours."]}}